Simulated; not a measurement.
{"formula": "HfZr2Ir2CuAl3", "space_group": "Amm2", "property": "plasma frequency and Fermi velocity", "method": {"name": "r²SCAN", "program": "The DFT code and BoltzTraP2 26.3.1", "known_error": "In our tests on 28 metals, its plasma frequencies missed the measured ones by 13% in the median and were mostly too high, most of all in the magnets Fe and FeSn, at 1.7 and 2.6 times the measured."}, "notes": ["BoltzTraP2 interpolated the bands from 591 irreducible k-points. The sums over the Fermi surface are at 300 K, without spin–orbit coupling. The plasma frequency is Drude's, unscreened. All electrons are taken to have one mean free path λ, which isn't calculated. Correlations that make electrons heavier are left out."], "caution": "Some of these results are doubtful; see the notes after them.", "values": {"plasma_frequency_eV": 3.5, "rms_fermi_velocity_1e5_m_per_s": 5.51, "resistivity_times_mean_free_path_1e-16_ohm_m2": 25.5, "lowest_plasma_frequency_eV": 1.23, "highest_plasma_frequency_eV": 5.79, "resistivity_times_mean_free_path_along_best_axis_1e-16_ohm_m2": 9.95, "resistivity_times_mean_free_path_along_worst_axis_1e-16_ohm_m2": 126}, "structure": {"cell": {"a": 3.413, "b": 12.426, "c": 7.193}, "sites": [["Hf", "2a", 0, 0, 0], ["Zr", "4d", 0, 0.2013, 0.3964], ["Ir", "4e", 0.5, 0.1652, 0.0968], ["Cu", "2a", 0, 0, 0.5987], ["Al", "2b", 0.5, 0, 0.3426], ["Al", "4e", 0.5, 0.1273, 0.7261]], "relaxed_in": "r²SCAN", "starting_structure": "a calculated one from the Open Quantum Materials Database"}, "ground_state": {"method": "r²SCAN", "program": "dft", "energy_above_hull_meV_per_atom": 39, "magnetic_order": "none"}, "notes_on_the_results": {"notes": ["The plasma frequency is 5.79 eV along a, 1.27 along b and 1.23 along c, with a root mean square of 3.50. On their own k-mesh, these sums have 0.26 states per eV and atom at the Fermi level.", "The resistivity times λ is 9.95 × 10⁻¹⁶ Ω m² along a, 110 along b and 126 along c, with a harmonic mean of 25.5.", "Its free electrons move almost only along one direction. Such a metal often opens a gap by a Peierls distortion, which needs a larger cell or less symmetry than the relaxation allows."]}, "run_times": {"this_property": ["r²SCAN single point with band energies (9 atoms, 288 k-points, bands at 92 k-points): 31 s on 4 vCPUs (AMD EPYC).", "r²SCAN single point with band energies, 4 runs (9 atoms, 288 k-points): from 14 s (bands at 228 k-points) to 23 s (bands at 320 k-points) on 16 vCPUs (AMD EPYC), summing to 80 s.", "BoltzTraP2, band interpolation and Boltzmann transport, 3 runs (9 atoms): from 4 s (6 bands, 92 irreducible k-points) to 7 s (6 bands, 591 irreducible k-points) on 4 vCPUs (AMD EPYC), summing to 15 s.", "Together these used 24 vCPU-minutes."]}}